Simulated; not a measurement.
{"material": "amorphous Hf₇₆La₁₄Al₁₀ oxide", "family": "amorphous high-κ oxides", "design": {"base": "Hf", "second": "Al", "second_percent": 10, "third": "La", "third_percent": 14, "fourth": null, "fourth_percent": 0, "nitrogen": 0}, "nominal_atomic_percent": {"Al": 3.47, "Hf": 26.39, "La": 4.86, "O": 65.28}, "method": "One cell of this glass, which learned potentials quenched from the melt and DFT then relaxed. One cell's values scatter about the glass's. Springs kept the hot anions from pairing. So fast a quench leaves more disorder than a real glass has, and the composition may really crystallise or unmix. VASP then calculated the cells in r²SCAN+rVV10 at one k-point, without spin. A cell counts as relaxed if no force is over 0.15 eV/Å. A learned potential proposes how the ions follow a strain or a field, and directions in which it slides are pinned. That can leave one cell's modulus a fifth too high. The moduli are Voigt's averages, an upper bound. Neighbours are counted within 1.32 times the cation's usual distance to its three nearest anions, and their means are over the cations. The mean bond length averages each kind of bond's median. The formation energy is from the elements' crystals and molecules, whose runs had their own cutoff and k-meshes, with no correction. The electrons' responses are plain r²SCAN's. The spectrum is of independent electrons on a finer mesh, with the empty bands raised by HSE06's shift. Tauc's line is fitted where α is 30,000 to 200,000 per cm, and no gap is given where it ends well below the cells' lowest transitions. The index is at 633 nm, from ε∞ in a finite field, with that spectrum's dispersion.", "check_against_measurements": {"summary": "Against measurements on dense films and bulk glasses of oxides and oxynitrides, this method's mean error, and its root-mean-square error in a change, were: density 1% low and 5% (45 cases); Young's modulus 18% low and 21% (29 cases); index 1% high and 3% (34 cases); dielectric constant κ 3% low and 37% (76 cases); Tauc gap 13% low and 23% (31 cases, and 1 with no value). Over amorphous materials of all sorts, they were 1% high and 2% for 50 bond lengths, and 1% high and 13% for 53 coordination numbers. No formation energy or thermal conductivity was compared.", "properties": {"density": {"bar": "met", "least_change_taken_as_resolved": "12%"}, "Young's modulus": {"bar": "missed, with an error in a change of 21% (23% among films), against a bar of 11% and 64% for predicting no change", "least_change_taken_as_resolved": "26%"}, "refractive index": {"bar": "missed, with an error in a change of 4.1% among films, against a bar of 3.5% and 19% for predicting no change", "least_change_taken_as_resolved": "7%"}, "dielectric constant κ": {"bar": "missed, with an error in a change of 37% (45% among films), against a bar of 15% and 90% for predicting no change", "least_change_taken_as_resolved": "57%"}, "Tauc gap": {"bar": "missed, with an error in a change of 23%, against a bar of 9% and 39% for predicting no change", "least_change_taken_as_resolved": "26%"}, "mean bond length": {"bar": "missed, with an error in a change of 2.7% among films, against a bar of 2% and 22% for predicting no change", "least_change_taken_as_resolved": "4%"}, "mean coordination number": {"bar": "missed, with an error in a change of 13% (15% among films), against a bar of 10% and 69% for predicting no change", "least_change_taken_as_resolved": "17%"}}}, "atoms_in_the_cell": {"Al": 3, "Hf": 26, "La": 5, "O": 64}, "density_g_per_cm3": 8.56, "youngs_modulus_gpa": 137.908, "mean_coordination": 6.353, "mean_bond_length_angstrom": 2.167, "formation_energy_ev_per_atom": -3.683, "bulk_modulus_gpa": 120.212, "shear_modulus_gpa": 52.685, "failures": [], "structure_from_the_learned_potential": {"cubic_cell_side_angstrom": 10.807, "positions_angstrom": {"Al": [[4.04, 0.977, 8.443], [3.681, 2.991, 1.471], [6.992, 6.968, 2.528]], "Hf": [[3.288, 3.915, 9.378], [1.135, 1.28, 0.827], [8.823, 3.074, 1.784], [6.041, 5.22, 0.198], [2.965, 5.688, 3.14], [2.958, 8.261, 8.131], [1.417, 0.838, 4.616], [0.444, 5.607, 8.542], [6.48, 2.116, 10.391], [9.194, 0.438, 9.792], [10.305, 9.406, 7.187], [7.049, 10.093, 7.331], [0.005, 4.252, 4.199], [5.127, 7.516, 5.064], [10.595, 2.067, 7.327], [6.536, 0.467, 2.234], [5.67, 3.683, 3.458], [3.028, 6.54, 0.106], [5.02, 0.592, 5.382], [0.267, 5.004, 0.98], [8.77, 6.877, 5.781], [5.639, 6.252, 7.89], [9.47, 8.977, 3.188], [8.743, 1.197, 4.49], [1.408, 8.096, 4.777], [5.264, 9.622, 9.977]], "La": [[8.364, 7.601, 9.838], [7.028, 3.013, 7.101], [3.253, 3.76, 6.006], [0.534, 8.742, 0.415], [3.635, 9.317, 2.365]], "O": [[7.3, 10.185, 9.455], [5.935, 8.339, 8.514], [4.028, 7.148, 6.885], [3.936, 6.94, 1.826], [10.173, 8.338, 5.248], [9.39, 5.111, 5.256], [4.964, 0.24, 3.434], [2.162, 10.354, 0.767], [4.366, 5.906, 9.49], [3.759, 8.372, 10.382], [7.903, 1.219, 0.805], [6.505, 5.216, 2.476], [7.169, 0.592, 5.684], [0.577, 0.295, 6.533], [5.541, 2.703, 5.195], [4.006, 4.65, 0.793], [4.625, 5.407, 4.441], [1.686, 7.332, 9.36], [3.598, 10.103, 8.441], [5.713, 9.878, 1.098], [8.314, 8.658, 6.939], [7.052, 5.711, 9.213], [2.282, 4.91, 7.828], [2.707, 2.457, 0.127], [9.902, 2.55, 3.46], [6.722, 6.594, 6.115], [5.845, 8.029, 3.333], [1.461, 8.54, 6.856], [9.03, 0.206, 7.588], [1.707, 4.866, 10.276], [7.91, 2.044, 9.047], [1.465, 6.621, 1.418], [9.052, 2.407, 6.077], [3.681, 3.569, 3.149], [9.18, 8.456, 1.286], [3.202, 1.362, 5.551], [10.307, 0.102, 0.674], [4.922, 0.834, 9.994], [8.328, 7.343, 3.717], [5.156, 4.446, 7.249], [10.444, 3.917, 8.043], [9.558, 4.874, 2.344], [7.428, 3.808, 0.462], [7.368, 2.307, 3.238], [5.446, 9.426, 5.923], [3.279, 7.581, 4.159], [1.378, 4.375, 2.615], [10.29, 10.789, 4.157], [0.044, 1.377, 9.214], [5.35, 2.319, 1.616], [5.332, 3.537, 9.698], [6.825, 7.014, 0.736], [7.948, 10.404, 3.267], [10.512, 2.978, 0.723], [3.075, 2.366, 8.144], [0.622, 8.527, 2.955], [2.331, 9.889, 4.444], [1.709, 1.435, 2.708], [10.15, 6.078, 10.29], [1.433, 5.912, 4.622], [10.001, 6.863, 7.522], [10.083, 9.317, 9.215], [0.914, 2.881, 5.501], [5.507, 0.976, 7.454]]}}, "structure_relaxed_by_dft": {"cubic_cell_side_angstrom": 10.77, "positions_angstrom": {"Al": [[4.0, 0.983, 8.385], [3.296, 2.786, 1.772], [6.995, 6.987, 2.501]], "Hf": [[3.251, 3.866, 9.348], [1.095, 1.236, 0.554], [8.794, 3.046, 1.778], [5.942, 5.203, 0.29], [3.026, 5.665, 3.015], [2.942, 8.233, 8.095], [1.453, 0.902, 4.51], [0.438, 5.592, 8.508], [6.37, 2.104, 10.444], [9.112, 0.428, 9.789], [10.294, 9.374, 7.155], [7.024, 10.074, 7.284], [0.044, 4.261, 4.142], [5.119, 7.477, 5.03], [10.629, 2.017, 7.324], [6.5, 0.444, 2.281], [5.637, 3.658, 3.403], [3.003, 6.539, 0.083], [5.018, 0.628, 5.389], [0.279, 4.954, 0.951], [8.74, 6.863, 5.741], [5.618, 6.201, 7.894], [9.446, 8.968, 3.186], [8.755, 1.211, 4.476], [1.417, 8.058, 4.725], [5.248, 9.588, 9.921]], "La": [[8.282, 7.551, 9.77], [7.058, 3.008, 7.106], [3.265, 3.808, 5.948], [0.458, 8.636, 0.42], [3.569, 9.338, 2.326]], "O": [[7.282, 10.139, 9.417], [5.975, 8.26, 8.508], [4.029, 7.121, 6.871], [3.963, 7.043, 1.75], [10.157, 8.327, 5.206], [9.411, 5.102, 5.25], [4.949, 0.17, 3.474], [2.094, 10.282, 0.595], [4.348, 5.839, 9.515], [3.731, 8.341, 10.227], [7.845, 1.198, 0.828], [6.499, 5.236, 2.479], [7.183, 0.631, 5.696], [0.622, 0.3, 6.446], [5.566, 2.706, 5.162], [3.893, 4.68, 1.071], [4.673, 5.451, 4.399], [1.644, 7.307, 9.318], [3.641, 10.061, 8.304], [5.667, 9.884, 1.073], [8.316, 8.685, 6.862], [7.007, 5.624, 9.216], [2.258, 4.929, 7.782], [2.676, 2.503, 0.102], [9.938, 2.515, 3.413], [6.721, 6.551, 6.133], [5.872, 8.05, 3.338], [1.458, 8.51, 6.799], [9.079, 0.272, 7.609], [1.697, 4.865, 10.221], [7.819, 2.032, 9.082], [1.485, 6.562, 1.455], [9.097, 2.398, 6.065], [3.623, 3.562, 3.362], [9.072, 8.407, 1.308], [3.192, 1.378, 5.51], [10.208, 0.093, 0.722], [4.85, 0.827, 9.944], [8.322, 7.313, 3.714], [5.116, 4.378, 7.298], [10.426, 3.855, 8.076], [9.557, 4.842, 2.349], [7.328, 3.768, 0.549], [7.372, 2.287, 3.229], [5.469, 9.415, 5.939], [3.288, 7.575, 4.104], [1.432, 4.271, 2.522], [10.324, 0.014, 4.08], [0.147, 1.307, 9.275], [5.193, 2.275, 1.729], [5.238, 3.543, 9.795], [6.753, 7.02, 0.718], [7.935, 10.37, 3.316], [10.451, 2.953, 0.668], [2.977, 2.336, 8.099], [0.631, 8.505, 2.903], [2.298, 9.884, 4.377], [2.023, 1.515, 2.498], [10.119, 6.083, 10.266], [1.454, 5.869, 4.528], [9.963, 6.86, 7.484], [10.023, 9.282, 9.187], [0.943, 2.877, 5.433], [5.494, 1.03, 7.44]]}}, "run_times": ["melt and quench on the learned potential PET-MAD-S 1.6 (with VASP's single points, to correct its pressure), 6 runs (98 atoms): 3,869 to 9,129 s each on 4 vCPUs (AMD EPYC, Intel Xeon).", "r²SCAN+rVV10 relaxation in VASP, 6 runs (98 atoms): 571 to 8,582 s each on 16 vCPUs (AMD EPYC).", "r²SCAN response to a field in VASP, 4 runs (98 atoms): 1,157 to 2,468 s each on 16 vCPUs (AMD EPYC, Intel Xeon).", "r²SCAN+rVV10 force constants in VASP, 4 runs (98 atoms): 894 to 2,501 s each on 16 vCPUs (AMD EPYC).", "r²SCAN+rVV10 elastic constants in VASP, 6 runs (98 atoms): 1,133 to 1,639 s each on 16 vCPUs (AMD EPYC).", "HSE06 levels in VASP, 4 runs (98 atoms): 209 to 453 s each on 16 vCPUs (AMD EPYC, Intel Xeon).", "r²SCAN optical spectrum in VASP, 4 runs (98 atoms): 553 to 1,128 s each on 16 vCPUs (AMD EPYC, Intel Xeon)."]}